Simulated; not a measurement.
{"formula": "La2MnScS6", "space_group": "P2_1/c", "property": "altermagnetism and spin splitting", "method": {"name": "r²SCAN", "program": "dft", "known_error": "Its classing of a given order agreed with a second analysis for all 137 antiferromagnets in our tests, so it is as sure as the calculated order and structure."}, "notes": ["The remaining notes are on the crystal's structure and ground state.", "r²SCAN can choose the wrong magnetic order, or give one to a crystal that really has none."], "caution": "The crystal's structure or ground state is in some doubt; see the notes after the results.", "structure": {"cell": {"a": 6.485, "b": 7.255, "c": 11.347, "beta": 124.62}, "sites": [["La", "4e", 0.2132, 0.1002, 0.7482], ["Mn", "2a", 0, 0, 0], ["Sc", "2d", 0.5, 0, 0.5], ["S", "4e", 0.1282, 0.1833, 0.4455], ["S", "4e", 0.2601, 0.68, 0.4502], ["S", "4e", 0.3486, 0.0219, 0.2393]], "relaxed_in": "r²SCAN", "starting_structure": "a calculated one from the Alexandria database"}, "values": {"is_altermagnet": false, "largest_spin_moment_within_a_sphere_μB": 3.65, "best_other_order_less_best_altermagnet_meV_per_magnetic_atom": -2.6}, "ground_state": {"method": "r²SCAN", "program": "dft", "energy_above_hull_meV_per_atom": 28, "magnetic_order": "antiferromagnetic"}, "notes_on_the_results": {"notes": ["In the calculated order, spins are opposed in all of the Mn–Mn pairs at 6.49 Å and in half at 6.73 Å. The real crystal's pattern can be another.", "It isn't an altermagnet, since a translation takes one spin's atoms to the other's, which makes the two spins' bands the same at every k-point. Of the orders that were searched, the best altermagnet lies 2.6 meV per Mn higher. That compares the best order of each sort on the structure and k-points of the search's rougher runs, and so leaves out what each gains by relaxing.", "The remaining notes are on the crystal's structure and ground state.", "Calculated moments can open a gap as narrow as this crystal's in one that is really a metal, as r²SCAN's do in TaSe₂, though a real gap may also be wider."]}}